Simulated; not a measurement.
{"formula": "BaPt3Ga4", "space_group": "P4/mmm", "property": "relaxed structure and formation energy", "method": {"name": "r²SCAN", "program": "our DFT code", "known_error": "On alloys and other crystals with few anions or none in our tests, it missed measured formation enthalpies by 0.05 eV per atom and volumes by 1.5% on average. Its competing phases and elements may have used any of our builds. Put on one zero, their energies agreed within 0.13 meV per atom in nine of ten, but about one magnetic run in fifty ended in another state."}, "notes": ["A learned potential took the relaxation's first steps, and DFT finished it. No distortion of lower symmetry was looked for, except any that an order of spins or orbitals brings, so the crystal may be unstable against one.", "The values with spin–orbit coupling rest on a further run, with no atom moved. All the others leave it out. In our tests on six compounds, our DFT code and VASP differed by 0.01 eV per atom on average in the coupling's effect on the formation energy.", "The hull is built from a list of measured and predicted phases of these elements, in the same method. Most of those were relaxed by a learned potential and then loosely by DFT, which in a few left the potential's cell as it was.", "In our tests the cohesive energies of 22 transition metals missed by 0.4 eV per atom on average, and a compound carries its elements' errors in proportion.", "The states at the Fermi level are averaged over about 0.1 eV.", "A label such as Pt1 counts that element's sites, in the structure's order.", "The formation energy is relative to bcc Ba, fcc Pt and α-Ga.", "Our list of phases has no other structure of this formula, so none was compared."], "values": {"formation_energy_eV_per_atom": -0.765, "energy_above_hull_meV_per_atom": 47, "cohesive_energy_eV_per_atom": 4.57, "band_gap_eV": 0.0, "states_at_fermi_level_per_eV_per_atom": 0.43, "unenhanced_sommerfeld_coefficient_mJ_per_K2_per_mol_of_atoms": 1.02, "density_g_per_cm3": 10.46, "volume_Å3_per_atom": 19.88, "magnetic_order": "none", "formation_energy_with_spin_orbit_eV_per_atom": -0.74, "band_gap_with_spin_orbit_eV": 0.0, "states_at_fermi_level_with_spin_orbit_per_eV_per_atom": 0.44, "dimensions_of_bonding": 3, "is_polar": false, "nearest_neighbours_Å": {"Pt–Ga": 2.54, "Ba–Pt": 3.42}, "neighbours": {"Ba": "8 Pt at 3.42 Å and 8 Ga at 3.53 Å", "Pt1": "8 Ga at 2.59 Å [cube]", "Pt2": "4 Ga at 2.54 Å, 1 Pt at 2.95 Å and 4 Ba at 3.42 Å", "Ga": "4 Pt (2 at 2.54 and 2 at 2.59 Å), 5 Ga (1 at 2.79 and 4 at 3.09 Å) and 2 Ba at 3.53 Å"}, "lowest_mixture_of_other_formulas": [{"formula": "BaPt2Ga2", "space_group": "P2_1/c", "share_of_atoms": 0.625, "formation_energy_eV_per_atom": -0.92, "structure_is_from": "the Materials Project"}, {"formula": "PtGa2", "space_group": "Fm-3m", "share_of_atoms": 0.375, "formation_energy_eV_per_atom": -0.63, "structure_is_from": "the Materials Project"}], "energy_above_that_mixture_meV_per_atom": 47}, "structure": {"cell": {"a": 4.369, "c": 8.332}, "sites": [["Ba", "1a", 0, 0, 0], ["Pt", "1b", 0, 0, 0.5], ["Pt", "2h", 0.5, 0.5, 0.1769], ["Ga", "4i", 0, 0.5, 0.3326]], "relaxed_in": "r²SCAN", "before_relaxation": {"source": "a calculated one from the Alexandria database", "space_group": "P4/mmm", "cell": {"a": 4.421, "c": 8.353}, "sites": [["Ba", "1a", 0, 0, 0], ["Pt", "1b", 0, 0, 0.5], ["Pt", "2h", 0.5, 0.5, 0.1736], ["Ga", "4i", 0, 0.5, 0.3312]]}}, "notes_on_the_results": {"notes": ["No lower state came from starting with parallel spins."]}, "run_times": {"relaxation_and_ground_state": ["The learned potential PET-MAD, first guess at the structure, which DFT may not use (8 atoms): 17 s on 4 vCPUs (AMD EPYC).", "Our DFT code, r²SCAN single point, 5 runs (8 atoms): from 9 s (192 k-points, light settings) to 16 s (512 k-points) on 4 vCPUs (AMD EPYC), summing to 58 s.", "Our DFT code, r²SCAN relaxation (8 atoms, 216 k-points, 5 steps): 17 s on 4 vCPUs (AMD EPYC).", "Our DFT code, r²SCAN single point with band energies (8 atoms, 294 k-points, bands at 148 k-points): 17 s on 4 vCPUs (AMD EPYC).", "Our DFT code, r²SCAN single point with density of states (8 atoms, 128 k-points, 1,024-point k-mesh for the density of states): 20 s on 4 vCPUs (AMD EPYC).", "Our DFT code, r²SCAN+SOC single point with density of states (8 atoms, 128 k-points, 1,024-point k-mesh for the density of states): 25 s on 16 vCPUs (AMD EPYC).", "Together these used 15 vCPU-minutes."]}}